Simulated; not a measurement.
{"formula": "In7AlSb8", "space_group": "F-43m", "property": "phonon spectrum", "method": {"name": "harmonic phonons by finite displacements in r²SCAN+rVV10", "program": "The DFT code for the forces and phonopy 4.13 for the interpolation, with our own scripts for the force constants and sums", "known_error": "In our tests of r²SCAN on insulators without moments, the highest optical frequency at Γ, without any longitudinal shift, was typically 1.3% from the measured one (91 crystals) and the entropy at 298 K 1.2% (62), with nine in ten within about 6 and 4%, but one soft polar mode was 30% too low."}, "notes": ["The force constants are from frozen waves at 3 distinct wavevectors, on a superlattice that is at least 18 Å across.", "The LO–TO splitting is from Born charges and ε∞ found by perturbation theory with r²SCAN.", "The optical frequencies at Γ are without the shift of the longitudinal modes.", "The sums over the modes are given whether or not the crystal survives to each temperature, and leave out anharmonicity and thermal expansion.", "An instability between the calculated wavevectors could be missed, as could a weak one to a uniform strain.", "The Debye temperature is that of a Debye spectrum with the same mean frequency, and can lie far from the usual one, which rests on the sound waves.", "The dispersion's lines are in the reciprocal axes of the conventional cell, and run from Γ up to the wave that doubles the primitive cell. A point with * is interpolated, which is least sure for the lowest branches, and can make a real mode imaginary. At ζ = 0 the longitudinal modes have their shift for that direction.", "The values leave out spin–orbit coupling.", "The remaining notes are on the crystal's structure and ground state.", "The ground state's two gaps alone don't show whether spin–orbit coupling has inverted the bands.", "With spin–orbit coupling a gap in r²SCAN+rVV10 is usually too narrow, unless the bands are inverted, so it needn't be nearer the real one than the gap without."], "caution": "The crystal's structure or ground state is in some doubt; see the notes after the results.", "values": {"has_imaginary_modes": false, "highest_frequency_cm-1": 292, "optical_frequencies_at_gamma_cm-1": [32, 32, 32, 32, 32, 32, 33, 33, 39, 39, 39, 48, 48, 48, 130, 134, 134, 134, 146, 146, 146, 157, 157, 157, 161, 166, 166, 166, 173, 173, 173, 176, 176, 176, 176, 176, 180, 180, 180, 181, 181, 181, 289, 289, 289], "highest_longitudinal_frequency_at_gamma_cm-1": 291, "frequencies_at_zone_boundary_cm-1": {"L": [29, 29, 30, 30, 39, 39, 39, 41, 47, 47, 56, 57, 57, 61, 61, 69, 83, 90, 118, 118, 118, 121, 124, 124, 156, 157, 157, 160, 163, 163, 172, 174, 174, 175, 175, 178, 179, 179, 179, 180, 180, 183, 183, 183, 184, 281, 281, 288], "X": [38, 38, 39, 39, 41, 41, 45, 45, 54, 54, 58, 58, 58, 67, 67, 68, 85, 92, 104, 109, 109, 112, 132, 133, 142, 142, 158, 161, 164, 164, 173, 173, 173, 174, 175, 175, 178, 178, 180, 181, 183, 184, 184, 185, 186, 275, 275, 292]}, "dispersion_cm-1": {"(ζ, 0, 0)": {"ζ = 0": [0, 0, 0, 32, 32, 32, 32, 32, 32, 33, 33, 39, 39, 39, 48, 48, 48, 130, 134, 134, 134, 146, 146, 146, 157, 157, 157, 161, 166, 166, 166, 173, 173, 173, 176, 176, 176, 176, 177, 179, 179, 179, 181, 181, 189, 289, 289, 291], "ζ = 1/2*": [25, 25, 36, 36, 37, 37, 43, 43, 44, 45, 46, 46, 46, 46, 56, 56, 58, 117, 121, 122, 122, 126, 139, 140, 150, 150, 160, 163, 166, 166, 173, 174, 174, 174, 175, 175, 175, 179, 179, 179, 181, 181, 182, 182, 188, 282, 282, 291], "ζ = 1": [38, 38, 39, 39, 41, 41, 45, 45, 54, 54, 58, 58, 58, 67, 67, 68, 85, 92, 104, 109, 109, 112, 132, 133, 142, 142, 158, 161, 164, 164, 173, 173, 173, 174, 175, 175, 178, 178, 180, 181, 183, 184, 184, 185, 186, 275, 275, 292]}, "(ζ, ζ, 0)": {"ζ = 0": [0, 0, 0, 32, 32, 32, 32, 32, 32, 33, 33, 39, 39, 39, 48, 48, 48, 130, 134, 134, 134, 146, 146, 146, 157, 157, 157, 161, 166, 166, 166, 173, 173, 173, 176, 176, 176, 176, 177, 179, 179, 179, 181, 181, 189, 289, 289, 291], "ζ = 1/2*": [25, 35, 37, 39, 44, 44, 44, 45, 46, 49, 50, 51, 55, 57, 60, 61, 70, 103, 108, 119, 120, 123, 126, 135, 147, 154, 155, 161, 165, 172, 172, 173, 174, 175, 176, 176, 176, 179, 179, 180, 181, 182, 183, 183, 185, 281, 282, 287], "ζ = 1": [38, 38, 39, 39, 41, 41, 45, 45, 54, 54, 58, 58, 58, 67, 67, 68, 85, 92, 104, 109, 109, 112, 132, 133, 142, 142, 158, 161, 164, 164, 173, 173, 173, 174, 175, 175, 178, 178, 180, 181, 183, 184, 184, 185, 186, 275, 275, 292]}, "(ζ, ζ, ζ)": {"ζ = 0": [0, 0, 0, 32, 32, 32, 32, 32, 32, 33, 33, 39, 39, 39, 48, 48, 48, 130, 134, 134, 134, 146, 146, 146, 157, 157, 157, 161, 166, 166, 166, 173, 173, 173, 176, 176, 176, 176, 177, 179, 179, 179, 181, 181, 189, 289, 289, 291], "ζ = 1/4*": [18, 18, 33, 33, 36, 36, 36, 40, 44, 45, 45, 45, 46, 46, 52, 52, 59, 117, 125, 126, 126, 135, 135, 135, 157, 158, 158, 161, 165, 165, 172, 173, 174, 174, 176, 176, 177, 177, 179, 180, 180, 180, 181, 181, 188, 285, 285, 289], "ζ = 1/2": [29, 29, 30, 30, 39, 39, 39, 41, 47, 47, 56, 57, 57, 61, 61, 69, 83, 90, 118, 118, 118, 121, 124, 124, 156, 157, 157, 160, 163, 163, 172, 174, 174, 175, 175, 178, 179, 179, 179, 180, 180, 183, 183, 183, 184, 281, 281, 288]}}, "density_of_states": {"bin_width_cm-1": 20, "percent_of_modes": [0, 9, 20, 5, 2, 5, 7, 7, 25, 12, 0, 0, 0, 2, 5]}, "mean_frequency_cm-1": 127, "mean_frequency_by_element_cm-1": {"In": 115, "Al": 257, "Sb": 122}, "debye_temperature_of_the_mean_frequency_K": 245, "widest_gap_cm-1": 86, "branch_groups": [{"branches": 45, "range_cm-1": [0, 189], "kinetic_energy_percent": {"Sb": 52, "In": 47}}, {"branches": 3, "range_cm-1": [275, 292], "kinetic_energy_percent": {"Al": 87, "Sb": 13}}], "zero_point_energy_meV_per_atom": 23.7, "vibrational_free_energy_meV_per_atom": {"50 K": 22, "100 K": 15, "200 K": -12, "298 K": -50, "600 K": -212, "1000 K": -487}, "vibrational_entropy_J_per_K_mol_atoms": {"50 K": 8.1, "100 K": 18.3, "200 K": 32.9, "298 K": 42.3, "600 K": 59.4, "1000 K": 72.0}, "isochoric_heat_capacity_J_per_K_mol_atoms": {"50 K": 11.0, "100 K": 18.5, "200 K": 22.9, "298 K": 24.0, "600 K": 24.7, "1000 K": 24.9}, "isochoric_specific_heat_at_298_K_J_per_g_K": 0.212, "mean_on_site_force_constant_N_per_m": {"In": 114, "Al": 113, "Sb": 133}, "rms_displacement_along_one_axis_at_298_K_Å": {"In": 0.127, "Al": 0.117, "Sb": 0.116}, "rms_displacement_along_one_axis_at_0_K_Å": {"In": 0.044, "Al": 0.056, "Sb": 0.041}}, "structure": {"cell": {"a": 12.947}, "sites": [["In", "4a", 0, 0, 0], ["In", "24g", 0.0008, 0.25, 0.25], ["Al", "4b", 0.5, 0.5, 0.5], ["Sb", "16e", 0.3792, 0.3792, 0.3792], ["Sb", "16e", 0.875, 0.875, 0.875]], "relaxed_in": "r²SCAN+rVV10", "starting_structure": "an ordered model of a disordered alloy, made by putting other elements into a structure from the Materials Project or the Crystallography Open Database and relaxing it with the learned potential PET-OMat"}, "ground_state": {"method": "r²SCAN+rVV10", "program": "dft", "energy_above_hull_meV_per_atom": 5, "magnetic_order": "none"}, "notes_on_the_results": {"notes": ["The zone's boundary is listed only where a wave doubles the cell. The softest mode there has 51% of its kinetic energy on In and 49% on Sb, and moves the atoms mostly across the wavevector. In moves furthest.", "The remaining notes are on the crystal's structure and ground state.", "In r²SCAN+rVV10, a gap as narrow as this crystal's is often half the real one, or less."]}, "run_times": {"this_property": ["r²SCAN+rVV10 single point (16 atoms, 128 k-points): 38 s on 4 vCPUs (AMD EPYC).", "r²SCAN+rVV10 single point, 26 runs: from 37 s (16 atoms, 128 k-points) to 1.8 min (32 atoms, 64 k-points) on 16 vCPUs (AMD EPYC), summing to 33 min.", "r²SCAN DFPT permittivity and Born charges with their ground state (16 atoms, 4×4×4 k-mesh, 7×7×7 k-mesh for the density and further k-points of its own for the field's response): 4.3 min on 4 vCPUs (AMD EPYC 9R45).", "phonopy, phonon spectrum and thermal properties from given force constants (16 atoms): 2 s on 4 vCPUs (AMD EPYC).", "phonopy, phonon density of states from given force constants (16 atoms): 2 s on 4 vCPUs (Intel Xeon).", "phonopy, phonon dispersion from given force constants (16 atoms): 2 s on 4 vCPUs (Intel Xeon).", "Together these used 9.0 vCPU-hours."]}}